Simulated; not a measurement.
{"formula": "La2Si2O7", "space_group": "P-1", "property": "core-level binding energy in X-ray photoemission", "of": {"line": "O 1s"}, "method": {"name": "HSE06 without the valence electrons' spin–orbit coupling, with a core electron taken out of one atom in a supercell of 88 atoms, and the valence electrons relaxed (ΔSCF)", "program": "dft", "known_error": "In our tests without moments, this calculation in HSE06 missed 25 measured lines of B to Ti by 0.45 eV on average, mostly on the low side."}, "notes": ["The hole leaves the supercell charged. The DFT code adds 0.55 eV for its periodic images, with the electrons' permittivity of 3.4 to 3.5 that it gives in r²SCAN.", "Counted from the valence band's top, an energy tells as much of that top as of the atom's charge, and a spectrum that is counted from the Fermi level would lie higher.", "The sites of O are numbered as the structure lists them, and a value without a site is the mean over its atoms.", "The energies are the calculation's own, with no measured line to set their scale. In the supercell, the DFT code's search for a lower state of the electrons was off. Satellites, vibrations and surfaces are left out.", "The remaining notes are on the crystal's structure and ground state.", "The gap in r²SCAN is typically 20 to 30% too narrow, by our tests."], "values": {"binding_energy_from_the_valence_band_top_eV": 527.01, "binding_energy_from_the_valence_band_top_by_site_eV": {"O1": 526.74, "O2": 526.77, "O3": 526.25, "O4": 526.87, "O5": 528.41, "O6": 526.93, "O7": 526.82, "O8": 528.14, "O9": 526.82, "O10": 526.69, "O11": 527.24, "O12": 526.73, "O13": 527.02, "O14": 526.68}, "counted_from": "the valence band's top"}, "structure": {"cell": {"a": 6.82, "b": 6.875, "c": 12.517, "alpha": 82.84, "beta": 88.3, "gamma": 88.88}, "sites": [["La", "2i", 0.0809, 0.3337, 0.1558], ["La", "2i", 0.2377, 0.7152, 0.3517], ["La", "2i", 0.3226, 0.2631, 0.8615], ["La", "2i", 0.3692, 0.8671, 0.6394], ["Si", "2i", 0.1625, 0.8141, 0.0885], ["Si", "2i", 0.1634, 0.1942, 0.4118], ["Si", "2i", 0.2268, 0.3956, 0.6068], ["Si", "2i", 0.4302, 0.7844, 0.8962], ["O", "2i", 0.0037, 0.3266, 0.9517], ["O", "2i", 0.0182, 0.8663, 0.6546], ["O", "2i", 0.0608, 0.9817, 0.1499], ["O", "2i", 0.0766, 0.4155, 0.7086], ["O", "2i", 0.0926, 0.2832, 0.5242], ["O", "2i", 0.2937, 0.6384, 0.8385], ["O", "2i", 0.2974, 0.3521, 0.3363], ["O", "2i", 0.2995, 0.9035, 0.9827], ["O", "2i", 0.3035, 0.5971, 0.5423], ["O", "2i", 0.3085, 0.67, 0.1655], ["O", "2i", 0.3072, 0.0053, 0.447], ["O", "2i", 0.3804, 0.3151, 0.045], ["O", "2i", 0.4026, 0.2505, 0.6531], ["O", "2i", 0.4886, 0.9621, 0.8039]], "relaxed_in": "r²SCAN", "starting_structure": "a measured one from the Crystallography Open Database"}, "ground_state": {"method": "r²SCAN", "program": "dft", "energy_above_hull_meV_per_atom": 0, "magnetic_order": "none"}, "notes_on_the_results": {"notes": ["The same calculation in plain r²SCAN gives a mean of 528.44 eV. Part of that difference is the core's own, and alike in all of the element's crystals."]}, "run_times": {"this_property": ["HSE06 single point (44 atoms, 8 k-points): 42 s on 16 vCPUs (AMD EPYC).", "r²SCAN DFPT permittivity and Born charges with their ground state (44 atoms, 16 k-points, further k-points of its own for the field's response): 4 s on one H100 GPU.", "pydefect, image-charge correction: 2 s on 4 vCPUs (Intel Xeon).", "HSE06 ΔSCF core-level binding energy from a ground state and a spin-polarised core-hole run, 14 runs (88 atoms, 4 k-points): 27 to 37 min each on 32 vCPUs (AMD EPYC), summing to 7.2 h.", "r²SCAN single point (44 atoms, 8 k-points): 21 s on 4 vCPUs (AMD EPYC).", "r²SCAN ΔSCF core-level binding energy from a ground state and a spin-polarised core-hole run, 14 runs (88 atoms, 4 k-points): 64 to 94 s each on 16 vCPUs (AMD EPYC), summing to 19 min.", "Together these used 235 vCPU-hours and 4 s of an H100."]}}